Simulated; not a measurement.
{"formula": "Sn5TeSe4", "space_group": "C2/m", "property": "Mössbauer parameters", "of": {"nucleus": "119Sn"}, "method": {"name": "r²SCAN+rVV10", "program": "dft", "known_error": "In our tests its isomer shifts missed 27 measured ones by 0.12 mm/s on average, and its splittings were typically a quarter off, and too large for tin(II)."}, "notes": ["The parameters are for atoms at rest. Velocities are for the γ ray of 23.87 keV. The splitting has the sign of eQVzz, for the excited level's tabulated quadrupole moment Q of −132 mb (Stone, IAEA, INDC(NDS)-0833, 2021). A site's number counts its element's sites in the structure's order.", "The isomer shift is against CaSnO₃ or SnO₂, from the density at the nucleus by a straight line that is fitted to the measured shifts of 27 sites. How well it ranks similar crystals hasn't been tested.", "Spin–orbit coupling is left out, which can move the gradients at and beside Sn and Te. In our tests it moved some heavy elements' by next to nothing, and Bi's in Bi₂Se₃ by over half.", "The remaining notes are on the crystal's structure and ground state.", "The ground state's two gaps alone don't show whether spin–orbit coupling has inverted the bands."], "caution": "The crystal's structure or ground state is in some doubt; see the notes after the results.", "values": {"sites": {"Sn1": {"isomer_shift_mm_per_s": 3.7, "quadrupole_splitting_mm_per_s": -0.02, "Vzz_1e21_V_per_m2": 0.27, "asymmetry": 0.75, "Vzz_axis": "at 53° to its shortest bond (to Se)"}, "Sn2": {"isomer_shift_mm_per_s": 3.63, "quadrupole_splitting_mm_per_s": 0.16, "Vzz_1e21_V_per_m2": -1.92, "asymmetry": 0.05, "Vzz_axis": "along its bonds to Se and Te"}, "Sn3": {"isomer_shift_mm_per_s": 3.6, "quadrupole_splitting_mm_per_s": -0.14, "Vzz_1e21_V_per_m2": 1.75, "asymmetry": 0.05, "Vzz_axis": "towards a neighbouring Se"}}, "mean_isomer_shift_mm_per_s": 3.63}, "structure": {"cell": {"a": 14.183, "b": 4.281, "c": 10.487, "beta": 119.41}, "sites": [["Sn", "2a", 0, 0, 0], ["Sn", "4i", 0.2036, 0, 0.8088], ["Sn", "4i", 0.3947, 0, 0.6088], ["Te", "2c", 0, 0, 0.5], ["Se", "4i", 0.2032, 0, 0.2926], ["Se", "4i", 0.4067, 0, 0.1067]], "relaxed_in": "r²SCAN+rVV10", "starting_structure": "a calculated one from the Alexandria database"}, "ground_state": {"method": "r²SCAN+rVV10", "program": "dft", "energy_above_hull_meV_per_atom": 40, "magnetic_order": "none"}, "notes_on_the_results": {"notes": ["By Löwdin's projections, Sn1's valence shell holds 1.89 s and 1.74 p electrons, of which the p orbital along the axis of Vzz holds 0.58 electrons, and the two across it 0.58 each on average; Sn2's valence shell holds 1.88 s and 1.79 p electrons, of which the p orbital along the axis of Vzz holds 0.62 electrons, and the two across it 0.59 each on average; Sn3's valence shell holds 1.87 s and 1.83 p electrons, of which the p orbital along the axis of Vzz holds 0.59 electrons, and the two across it 0.62 each on average. These counts move charge from anions to cations, so they compare only between sites with like neighbours, and to about 0.03 electron. In our tests an imbalance of under 0.2 electron followed the gradient poorly. In a few test crystals an s electron was worth about +3.6 mm/s of shift, and a p electron −0.4.", "The remaining notes are on the crystal's structure and ground state.", "The ground state's bands, in r²SCAN+rVV10, touch or overlap only slightly, and that functional can close a real gap."]}, "run_times": {"this_property": ["r²SCAN+rVV10 single point with electric field gradients (10 atoms, 144 k-points): 11 s on 16 vCPUs (AMD EPYC).", "r²SCAN+rVV10 single point (10 atoms, 144 k-points): 10 s on 16 vCPUs (AMD EPYC).", "Together these used 5.6 vCPU-minutes."]}}